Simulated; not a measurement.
{"formula": "BiTa2O6F", "space_group": "Imma", "property": "Raman spectrum", "method": {"name": "harmonic modes at Γ, from force constants, Born charges and Raman tensors by perturbation theory in r²SCAN, with Placzek's formula for a powder's areas at 532 nm and 300 K, off resonance", "program": "The DFT code, with our own scripts for the modes, their symmetries and their areas", "known_error": "In our tests on 40 insulators, half of 110 measured Raman lines were met within 1.4%, and nine in ten within 7%; none of those crystals had an imaginary mode at Γ."}, "notes": ["Strongest means of largest area. Widths aren't calculated, and a narrow line may stand taller.", "Only a few kinds of bond are examined in naming a mode's motion, so it may also stretch others.", "The vibrations are calculated without spin–orbit coupling, which can shift them with such heavy atoms.", "The remaining notes are on the crystal's structure and ground state.", "With spin–orbit coupling a gap in r²SCAN is usually too narrow, so it needn't be nearer the real one than the gap without."], "caution": "Some of these results are doubtful; see the notes after them.", "structure": {"cell": {"a": 7.305, "b": 7.511, "c": 10.423}, "sites": [["Bi", "4a", 0, 0, 0], ["Ta", "4b", 0, 0, 0.5], ["Ta", "4c", 0.25, 0.25, 0.25], ["O", "4e", 0, 0.25, 0.1774], ["O", "4e", 0, 0.25, 0.5526], ["O", "16j", 0.2025, 0.0641, 0.3793], ["F", "4e", 0, 0.25, 0.8848]], "relaxed_in": "r²SCAN", "starting_structure": "a calculated one from the Materials Project"}, "values": {"lines_allowed_by_symmetry": 21, "strongest_line_cm-1": null, "strongest_line_percent_of_area": null, "strongest_line_efficiency_1e-9_per_cm_per_sr": null, "total_efficiency_1e-9_per_cm_per_sr": null, "lines": [{"frequency_cm-1": 114, "symmetry": "B2g", "area_percent_of_strongest": null, "kinetic_energy_and_motion": "F 100%"}, {"frequency_cm-1": 214, "symmetry": "B3g", "area_percent_of_strongest": null, "kinetic_energy_and_motion": "O 100%"}, {"frequency_cm-1": 234, "symmetry": "B1g", "area_percent_of_strongest": null, "kinetic_energy_and_motion": "O 100%"}, {"frequency_cm-1": 252, "symmetry": "B2g", "area_percent_of_strongest": null, "kinetic_energy_and_motion": "O 100%"}, {"frequency_cm-1": 287, "symmetry": "Ag", "area_percent_of_strongest": null, "kinetic_energy_and_motion": "O 90%"}, {"frequency_cm-1": 300, "symmetry": "B2g", "area_percent_of_strongest": null, "kinetic_energy_and_motion": "O 100%"}, {"frequency_cm-1": 301, "symmetry": "B3g", "area_percent_of_strongest": null, "kinetic_energy_and_motion": "O 100%"}, {"frequency_cm-1": 315, "symmetry": "Ag", "area_percent_of_strongest": null, "kinetic_energy_and_motion": "F 79%, O 21%"}, {"frequency_cm-1": 334, "symmetry": "Ag", "area_percent_of_strongest": null, "kinetic_energy_and_motion": "O 91%"}, {"frequency_cm-1": 345, "symmetry": "B1g", "area_percent_of_strongest": null, "kinetic_energy_and_motion": "O 100%"}, {"frequency_cm-1": 409, "symmetry": "B3g", "area_percent_of_strongest": null, "kinetic_energy_and_motion": "F 62%, O 38%"}, {"frequency_cm-1": 449, "symmetry": "Ag", "area_percent_of_strongest": null, "kinetic_energy_and_motion": "O 98%"}, {"frequency_cm-1": 451, "symmetry": "B2g", "area_percent_of_strongest": null, "kinetic_energy_and_motion": "O 100%"}, {"frequency_cm-1": 489, "symmetry": "B3g", "area_percent_of_strongest": null, "kinetic_energy_and_motion": "O 62%, F 38%"}, {"frequency_cm-1": 513, "symmetry": "Ag", "area_percent_of_strongest": null, "kinetic_energy_and_motion": "O 100%"}, {"frequency_cm-1": 641, "symmetry": "B1g", "area_percent_of_strongest": null, "kinetic_energy_and_motion": "O 100%; stretches Ta–O"}, {"frequency_cm-1": 644, "symmetry": "B3g", "area_percent_of_strongest": null, "kinetic_energy_and_motion": "O 100%; stretches Ta–O"}, {"frequency_cm-1": 672, "symmetry": "B2g", "area_percent_of_strongest": null, "kinetic_energy_and_motion": "O 100%; stretches Ta–O"}, {"frequency_cm-1": 886, "symmetry": "Ag", "area_percent_of_strongest": null, "kinetic_energy_and_motion": "O 100%; stretches Ta–O"}, {"frequency_cm-1": 907, "symmetry": "B3g", "area_percent_of_strongest": null, "kinetic_energy_and_motion": "O 100%; stretches Ta–O"}, {"frequency_cm-1": 909, "symmetry": "B2g", "area_percent_of_strongest": null, "kinetic_energy_and_motion": "O 100%; stretches Ta–O"}], "optical_modes_by_where_symmetry_allows_them": {"Raman": "6Ag + 3B1g + 6B2g + 6B3g", "infrared": "11B1u + 10B2u + 9B3u", "neither Raman nor infrared": "6Au"}, "mean_electronic_permittivity": 5.01}, "ground_state": {"method": "r²SCAN", "program": "dft", "energy_above_hull_meV_per_atom": 75, "magnetic_order": "none"}, "notes_on_the_results": {"notes": ["By the unsettled areas, the line of largest area, at 287 cm⁻¹ and of symmetry Ag, has an efficiency of 342 × 10⁻⁹ per cm and steradian, and 24% of the area of all the lines. Together, they have 1397 × 10⁻⁹ per cm and steradian.", "The line at 300 cm⁻¹ is 84% as strong as the strongest, so a small error could make them change places.", "No strongest line or area counts as a value, since the structure is unstable as calculated.", "In the vibration at 287 cm⁻¹, with the largest move of an atom taken as 0.1 Å, the first-order changes of length include −0.01 to +0.04 Å for Ta–O (1.96 to 2.00 Å long, and changing most at 1.98) and +0.02 Å for Bi–F (2.23 Å long).", "For the three strongest lines by the unsettled areas, the sites with at least 15% of the kinetic energy are: O1 (48%) and O3 (40%) in the Ag line at 287 cm⁻¹; O3 (71%) and O2 (29%) in the B2g line at 300 cm⁻¹; O3 (100%) in the B1g line at 234 cm⁻¹. An element's sites are numbered in the structure's order.", "With a least direct gap of only 2.85 eV in r²SCAN, the Raman strengths are rough, and in our test a gap of 1.2 eV gave ZnO the wrong strongest line. They grow fast as a gap narrows, so any error in the gap shows in them, and a laser of 2.33 eV that is near the real gap, or above it, gives other strengths, by resonance.", "An imaginary frequency means that in r²SCAN the crystal would distort along that vibration. Moving the atoms along the vibration at 156i cm⁻¹ would lower the space group to Ima2.", "An imaginary mode, B3u at 156i cm⁻¹, isn't Raman-active, and so isn't among the lines.", "Its harmonic spectrum, by frozen waves, has a mode of 156i cm⁻¹ at Γ, so the crystal may distort at 0 K, and all of this is for the undistorted structure.", "The remaining notes are on the crystal's structure and ground state.", "Without spin–orbit coupling, a wide gap in r²SCAN of an oxide of Bi is typically within about 10% of the measured edge of absorption."]}, "run_times": {"this_property": ["r²SCAN DFPT Γ-point phonons, permittivity and Born charges with their ground state (20 atoms, 72 k-points, further k-points of its own for the field's response): 6 s on one H100 GPU.", "r²SCAN DFPT Raman tensors and χ⁽²⁾ with their ground state (20 atoms, 4×4×4 k-mesh, 5×5×5 k-mesh for the density and further k-points of its own for the field's response): 2.4 min on 16 vCPUs (Intel Xeon).", "Together these used 38 vCPU-minutes and 6 s of an H100."]}}